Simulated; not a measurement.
{"formula": "CsMgH3", "space_group": "R-3m", "property": "surface energy and band edges", "of": {"face": "(1 0 -1 4)", "termination": "half a plane of Mg2H2, with 2 H at 0.46 Å beneath it as cut"}, "method": {"name": "r²SCAN on a slab, with HSE06 for the band edges that are marked so", "program": "dft", "known_error": "In our tests on ten faces, ionisation energies were on average 0.4 eV off in HSE06 and 0.8 in r²SCAN, and up to 1.1 and 1.7 too low (MgO), and seven faces' affinities 0.3 and 0.4 eV off on average, and up to 0.9 and 1.2; the surface energy is untested."}, "notes": ["The cut leaves half of one plane on each side, and a face that ends in a whole plane can have very different values.", "The cut breaks 21.7 Cs–H (3.12 to 3.22 Å) and 6.2 Mg–H (2.07 Å) bonds per nm², for the two new faces together.", "The slab is bare and stoichiometric. A learned potential (PET-OMat) chose its cut and starting positions, from which r²SCAN relaxed it, with its middle held. A reconstruction may have been missed.", "The remaining notes are on the crystal's structure and ground state.", "The measured crystal that matches it was made under high pressure, and may be only metastable at normal pressure.", "The gap in r²SCAN is typically 20 to 30% too narrow, by our tests."], "caution": "Some of these results are doubtful; see the notes after them.", "values": {"surface_energy_J_per_m2": 0.31, "ionisation_energy_eV": 5.01, "electron_affinity_eV": 1.72, "ionisation_energy_hse06_eV": 5.38, "electron_affinity_hse06_eV": 1.71, "gap_at_face_eV": 3.28, "tensile_surface_stress_averaged_over_directions_N_per_m": -0.1, "outer_atoms_move_out_from_slab_middle_A": {"Mg": 0.02, "H": 0.72}}, "structure": {"cell": {"a": 6.232, "c": 22.249}, "sites": [["Cs", "3a", 0, 0, 0], ["Cs", "6c", 0, 0, 0.2132], ["Mg", "3b", 0, 0, 0.5], ["Mg", "6c", 0, 0, 0.3791], ["H", "9e", 0.5, 0, 0], ["H", "18h", 0.1362, 0.8638, 0.5591]], "relaxed_in": "r²SCAN", "starting_structure": "a measured one, of the deuterated compound, from the Crystallography Open Database", "slab": {"atoms": 75, "thickness_A": 19.4, "surface_cell": {"a": 6.23, "b": 10.33, "gamma": 90.0}}}, "ground_state": {"method": "r²SCAN", "program": "dft", "energy_above_hull_meV_per_atom": 0, "magnetic_order": "none"}, "notes_on_the_results": {"notes": ["Relaxing moves H atoms by up to 1.7 Å, so the values are of a face that has rearranged, and may no longer end as it was cut."]}, "run_times": {"this_property": ["The learned potential PET-OMat, first guess at the structure, which DFT may not use (15 atoms): 8 s on 4 vCPUs (AMD EPYC).", "The learned potential PET-OMat, screening and relaxations of candidate slabs, 3 runs (at most 128 atoms): from 1.7 min (1 face) to 6.1 min (13 faces) on 16 vCPUs, summing to 9.6 min.", "r²SCAN single point, 8 runs (cell with vacuum): from 9 s (45 atoms, 8 k-points) to 44 s (75 atoms, 12 k-points) on 16 vCPUs, summing to 3.2 min.", "r²SCAN single point, 9 runs: from 6 s (15 atoms, 56 k-points) to 74 s (60 atoms, 8 k-points, cell with vacuum) on 4 vCPUs, summing to 4.3 min.", "r²SCAN relaxation in a fixed cell, 2 runs (cell with vacuum, 4 steps): 56 s (30 atoms, 9 k-points) and 2.4 min (60 atoms, 6 k-points) on 4 vCPUs (Intel Xeon).", "r²SCAN relaxation in a fixed cell, 6 runs (cell with vacuum): from 13 s (45 atoms, 6 k-points, 4 steps) to 62 s (75 atoms, 6 k-points, 4 steps) on 16 vCPUs, summing to 3.2 min.", "r²SCAN single point with band energies, 4 runs (cell with vacuum): from 45 s (45 atoms, 16 k-points, bands at 13 k-points) to 99 s (75 atoms, 12 k-points, bands at 16 k-points) on 16 vCPUs (Intel Xeon), summing to 4.8 min.", "r²SCAN single point with band energies, 2 runs (15 atoms, bands at 1 k-point): 7 s (25 k-points) and 7 s (36 k-points) on 4 vCPUs (Intel Xeon).", "HSE06 single point with band energies (15 atoms, 25 k-points, bands at 2 k-points): 11 s on 16 vCPUs (AMD EPYC).", "HSE06 single point, 4 runs (cell with vacuum): from 21 s (45 atoms, 4 k-points) to 33 s (60 atoms, 2 k-points) on 16 vCPUs, summing to 1.7 min.", "Together these used 6.6 vCPU-hours.", "These runs were for 4 cuts of its faces together."]}}